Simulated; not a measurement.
{"formula": "LaY2Ni4Al2", "space_group": "C2/m", "property": "electric field gradients and quadrupole couplings", "method": {"name": "r²SCAN", "program": "our DFT code", "known_error": "In our tests on 74 crystals, 83 quadrupole couplings of various elements lay typically 10% from the measured ones, and within 25% four times in five, though small ones can be far off."}, "notes": ["The gradients are for atoms at rest. Vzz is the tensor's principal value of largest size. A coupling is the size of eQVzz/h, for the isotope's tabulated quadrupole moment Q (Stone, IAEA, INDC(NDS)-0833, 2021). A site's number counts its element's sites in the structure's order."], "caution": "Some of these results are doubtful; see the notes after them.", "values": {"sites": {"La": {"Vzz_1e21_V_per_m2": -9.45, "asymmetry": 0.3, "isotope": "139La", "quadrupole_coupling_size_MHz": 47.1, "highest_NQR_line_MHz": 10.0}, "Y": {"Vzz_1e21_V_per_m2": 4.76, "asymmetry": 0.69}, "Ni1": {"Vzz_1e21_V_per_m2": 5.11, "asymmetry": 0.69, "isotope": "61Ni", "quadrupole_coupling_size_MHz": 20.0, "highest_NQR_line_MHz": 10.8}, "Ni2": {"Vzz_1e21_V_per_m2": 7.63, "asymmetry": 0.04, "isotope": "61Ni", "quadrupole_coupling_size_MHz": 29.9, "highest_NQR_line_MHz": 15.0}, "Al": {"Vzz_1e21_V_per_m2": 3.21, "asymmetry": 0.26, "Vzz_axis": "at 85° to its shortest bond (to Ni)", "isotope": "27Al", "quadrupole_coupling_size_MHz": 11.4, "highest_NQR_line_MHz": 3.37}}}, "structure": {"cell": {"a": 10.029, "b": 4.153, "c": 8.114, "beta": 98.19}, "sites": [["La", "2a", 0, 0, 0], ["Y", "4i", 0.374, 0, 0.6149], ["Ni", "4i", 0.0862, 0, 0.6307], ["Ni", "4i", 0.2603, 0, 0.9116], ["Al", "4i", 0.3205, 0, 0.2201]], "relaxed_in": "r²SCAN", "starting_structure": "a calculated one from the Open Quantum Materials Database"}, "ground_state": {"method": "r²SCAN", "program": "our DFT code", "energy_above_hull_meV_per_atom": 0, "magnetic_order": "none"}, "notes_on_the_results": {"notes": ["By Löwdin's projections, Al's p orbital along the axis of Vzz holds 0.81 electrons, and the two across it 0.91 each on average. These counts move charge from anions to cations, so they compare only between sites with like neighbours, and to about 0.03 electron. In our tests an imbalance of under 0.2 electron followed the gradient poorly.", "The gradient at Ni1 and Ni2 is less sure than the known error says. In our repeats of gradients over 0.3 × 10²¹ V/m² that passed our other checks, our DFT code's and VASP's sizes differed by over a quarter at 17 of 48 sites of Ni and 12 of 44 of Ir, against 4% of all others.", "At La, Y, Ni1 and Ni2, a coarser mesh of k-points may change the gradient by up to a quarter, or by 0.04 × 10²¹ V/m² where it is small."]}, "run_times": {"this_property": ["Our DFT code, r²SCAN single point with electric field gradients, 2 runs (9 atoms): 20 s (1,176 k-points) and 46 s (2,400 k-points) on 16 vCPUs (AMD EPYC).", "Our DFT code, r²SCAN single point (9 atoms, 576 k-points): 20 s on 16 vCPUs (AMD EPYC).", "Together these used 23 vCPU-minutes."]}}